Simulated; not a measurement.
{"formula": "Sr2GaGe6", "space_group": "C2/m", "property": "plasma frequency and Fermi velocity", "method": {"name": "r²SCAN", "program": "The DFT code and BoltzTraP2 26.3.1", "known_error": "In our tests on 28 metals, its plasma frequencies missed the measured ones by 13% in the median and were mostly too high, most of all in the magnets Fe and FeSn, at 1.7 and 2.6 times the measured."}, "notes": ["BoltzTraP2 interpolated the bands from 2807 irreducible k-points. The sums over the Fermi surface are at 300 K, without spin–orbit coupling. The plasma frequency is Drude's, unscreened. All electrons are taken to have one mean free path λ, which isn't calculated. Correlations that make electrons heavier are left out."], "values": {"plasma_frequency_eV": 2.61, "rms_fermi_velocity_1e5_m_per_s": 5.74, "resistivity_times_mean_free_path_1e-16_ohm_m2": 44.1, "lowest_plasma_frequency_eV": 1.4, "highest_plasma_frequency_eV": 3.52, "resistivity_times_mean_free_path_along_best_axis_1e-16_ohm_m2": 26.5, "resistivity_times_mean_free_path_along_worst_axis_1e-16_ohm_m2": 124}, "structure": {"cell": {"a": 8.189, "b": 9.138, "c": 11.256, "beta": 100.81}, "sites": [["Sr", "8j", 0.0843, 0.2484, 0.3341], ["Ga", "4i", 0.1973, 0, 0.7988], ["Ge", "4i", 0.0696, 0, 0.1067], ["Ge", "4i", 0.1451, 0, 0.563], ["Ge", "4i", 0.3607, 0, 0.4313], ["Ge", "4i", 0.4852, 0, 0.1071], ["Ge", "8j", 0.2227, 0.2911, 0.8916]], "relaxed_in": "r²SCAN", "starting_structure": "a calculated one from the Alexandria database"}, "ground_state": {"method": "r²SCAN", "program": "dft", "energy_above_hull_meV_per_atom": 62, "magnetic_order": "none"}, "notes_on_the_results": {"notes": ["The plasma frequency is 3.52 eV along b, 2.47 at 5° from the normal to the bc plane and 1.40 at 5° from c, with a root mean square of 2.61. On their own k-mesh, these sums have 0.18 states per eV and atom at the Fermi level.", "The resistivity times λ is 26.5 × 10⁻¹⁶ Ω m² along b, 45.0 at 4° from the normal to the bc plane and 124 at 4° from c, with a harmonic mean of 44.1."]}, "run_times": {"this_property": ["r²SCAN single point with band energies, 10 runs (18 atoms, 120 k-points): from 18 s (bands at 57 k-points) to 1.9 min (bands at 1,403 k-points) on 16 vCPUs (AMD EPYC), summing to 11 min.", "BoltzTraP2, band interpolation and Boltzmann transport, 5 runs (18 atoms, 6 bands): from 4 s (57 irreducible k-points) to 30 s (2,807 irreducible k-points) on 4 vCPUs (AMD EPYC), summing to 52 s.", "Together these used 3.0 vCPU-hours."]}}